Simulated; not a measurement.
{"series": "Knocking Al, kicked with one shared ligand, off bare Al(100), along the normal, after a modification (added F)", "what_changes": "the coverage, and with it the site", "about": "These values are gathered from the members' own records, and the series may have further members that aren't given here. A pair of members is compared in the methods that have both. The methods disagree on it if two put it in opposite orders, each by more than any stated margin, and it's otherwise too close to tell if one is within that margin. Signs are counted likewise. A percentage is null where the mean size is within the margin. Agreement between methods doesn't show that they're right.", "quantities": [{"quantity": "the least kick that takes it off, in eV", "methods_and_checks": ["Molecular dynamics in r²SCAN in VASP, on few k-points, with each threshold found to within 3%. Where surfaces are compared, each has one site, chosen for its few bonds to the host, and beside a foreign atom if any is. It needn't be the easiest site. A group's atoms all get the same velocity, and the threshold for a recoil of just one of them could be quite different. A sample was searched again in other functionals. Three thresholds in r²SCAN were checked against electron-beam damage. A threshold's largest part is the energy to free an atom, which was checked by 24 elements' cohesive energies, without zero-point or spin–orbit terms. In r²SCAN those are a mean of 0.36 eV (6%) off, and the differences between elements 0.51 eV (25%), of which 94% have the right sign. The three thresholds meet the marks that were set beforehand, but those differences miss theirs, of 20%, so a comparison between elemental solids is rough."], "members": [{"member": "1 in the cell, or 0.8 per nm²: AlF from atom 72, with 9 bonds to Al", "r²SCAN": 3.11}, {"member": "4 in the cell, or 3.1 per nm²: AlF from atom 68, with 8 bonds to Al", "note": "Al₂F₄ leaves. A weaker kick tears the group apart, so this doesn't show how strongly its leading atom is held. Its own record lists doubts.", "r²SCAN": 5.81}, {"member": "16 in the cell, or 12.6 per nm²: AlF from atom 42, with 8 bonds to Al and F", "note": "It probably has to squeeze past another atom.", "r²SCAN": 13.1}]}, {"quantity": "the frozen removal energy, in eV", "methods_and_checks": ["In VASP, on few k-points. The energy to take the kicked atoms far away with every atom frozen, theirs and the slab's, as single points on the r²SCAN structure. The slab and the free atoms are each neutral, and each the lowest that a few starting spins led to. The other methods start from r²SCAN's electronic states, and only rVV10 has long-range dispersion. Nothing relaxes, so it's more than a desorption energy. It can't be measured."], "members": [{"member": "1 in the cell, or 0.8 per nm²: AlF from atom 72, with 9 bonds to Al", "r²SCAN": 2.81, "r²SCAN+rVV10": 3.02, "PBEsol": 2.83, "RPBE": 1.93}, {"member": "4 in the cell, or 3.1 per nm²: AlF from atom 68, with 8 bonds to Al", "note": "Its own record lists doubts.", "r²SCAN": 4.93, "r²SCAN+rVV10": 5.13, "PBEsol": 4.79, "RPBE": 3.87}, {"member": "16 in the cell, or 12.6 per nm²: AlF from atom 42, with 8 bonds to Al and F", "r²SCAN": 9.7, "r²SCAN+rVV10": 9.96, "PBEsol": 9.03, "RPBE": 7.4}], "agreement": {"margin": 0.1, "all methods": {"on_each_member's_sign": {"agree": 3, "disagree": 0}, "on_each_pair's_order": {"agree": 3, "disagree": 0}}, "r²SCAN+rVV10 against r²SCAN": {"on_each_member's_sign": {"agree": 3, "disagree": 0}, "on_each_pair's_order": {"agree": 3, "disagree": 0}, "mean_difference": 0.223, "mean_absolute_difference_as_percent_of_the_mean_size": 3.8, "mean_absolute_difference_in_changes_between_members_as_percent_of_their_mean_size": 0.9}, "PBEsol against r²SCAN": {"on_each_member's_sign": {"agree": 3, "disagree": 0}, "on_each_pair's_order": {"agree": 3, "disagree": 0}, "mean_difference": -0.263, "mean_absolute_difference_as_percent_of_the_mean_size": 4.8, "mean_absolute_difference_in_changes_between_members_as_percent_of_their_mean_size": 10.0}, "RPBE against r²SCAN": {"on_each_member's_sign": {"agree": 3, "disagree": 0}, "on_each_pair's_order": {"agree": 3, "disagree": 0}, "mean_difference": -1.41, "mean_absolute_difference_as_percent_of_the_mean_size": 24.3, "mean_absolute_difference_in_changes_between_members_as_percent_of_their_mean_size": 20.6}}}]}